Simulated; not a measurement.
{"formula": "CrO(OH)", "space_group": "Pmn2_1", "property": "refractive index and optical absorption", "method": {"name": "r²SCAN+U by independent particles, moved to HSE06's gap, without excitons, local fields, phonons or spin–orbit coupling", "program": "dft", "known_error": "We have no test on magnets, and in our tests on 54 other crystals with direct gaps over 1.2 eV, it missed the refractive index measured below the gap by 3% on average."}, "notes": ["In a magnet one shift for all transitions is crude, and those within an ion's own shell, which colour many such crystals, are missing. Its magnetic order, with its orbitals, has less symmetry than the given structure, and so adds to any difference between polarisations. Domains, or warmth, would average that part out.", "The onsets share the error of HSE06's gap. In our tests on 44 magnetic insulators of 3d metals, HSE06 missed the measured gap, mostly an edge of absorption, by 0.7 eV on average, and was usually too wide.", "The remaining notes are on the crystal's structure and ground state.", "In our tests on oxides, the gap in r²SCAN with a U missed measured ones by 0.5 eV on average, and was about as often too wide as too narrow.", "r²SCAN+U can choose the wrong magnetic order, or give one to a crystal that really has none."], "caution": "Some of these results are doubtful; see the notes after them.", "structure": {"cell": {"a": 2.957, "b": 4.338, "c": 4.88}, "sites": [["Cr", "2a", 0, 0.2344, 0], ["O", "2a", 0, 0.4886, 0.3544], ["O", "2a", 0, 1.0114, 0.65], ["H", "2a", 0, 0.2982, 0.4809]], "relaxed_in": "r²SCAN+U (U = 1 eV on Cr)", "starting_structure": "a measured one from the Crystallography Open Database"}, "values": {"refractive_index_at_long_wavelengths": 2.08, "electronic_permittivity": 4.32, "refractive_index_at_589_nm": 2.13, "refractive_index_at_589_nm_by_polarisation": {"along a": 2.12, "along b": 2.13, "along c": 2.13}, "birefringence_at_long_wavelengths": 0.015, "birefringence_at_589_nm": 0.018, "abbe_number": 31, "onset_of_direct_absorption_at_1_per_μm_eV": 4.59, "onset_above_band_gap_eV": 0.24, "onset_of_direct_absorption_at_10_per_μm_eV": 4.87, "direct_absorption_at_589_nm_per_μm": 0, "efficiency_of_an_ideal_solar_cell_0.5_μm_thick_by_direct_absorption_percent": 0.0}, "measured": ["Measured on HCrO2 (R-3m): refractive index 1.975 (at 589 nm, least principal value).", "Measured on CrO(OH) (phase not stated): refractive index 2.155 (at 589 nm, in the basal plane).", "Measured on CrO(OH) (phase not stated): refractive index 1.975 (at 589 nm, along c)."], "ground_state": {"method": "r²SCAN+U", "program": "dft", "energy_above_hull_meV_per_atom": 0, "magnetic_order": "antiferromagnetic"}, "notes_on_the_results": {"notes": ["Every transition is moved up by 1.46 eV, which makes the least direct gap 4.58 eV, as in HSE06. The band gap in HSE06 is 4.35 eV, and without phonons nothing is absorbed between the two.", "The transition across r²SCAN+U's least direct gap is weak: its Kane energy 2|p|²/m is 0.01 eV, as a mean over polarisations (0.00 along a, 0.00 along b and 0.03 along c). The first transition at that point whose mean Kane energy is 1 eV or more lies 2.29 eV higher.", "The polarisations' onsets lie close together: their spread, from where one reaches 1 per μm to where all do, is 0.04 eV.", "Up to 12 eV, the mean ε₂, smoothed, has peaks of 3.0 at 5.6 eV and 7.4 at 7.9 eV.", "The order of its spins splits polarisations that the given structure makes alike, so the spread of the onsets is unsure, and the birefringence may owe something to that order."]}, "run_times": {"this_property": ["HSE06 single point with band energies (16 atoms, 64 k-points, bands at 2 k-points, spin-polarised): 38 s on 16 vCPUs (AMD EPYC).", "r²SCAN+U single point with independent-particle optics, 2 runs (16 atoms, 360 k-points, spin-polarised): 61 s (1 k-point for the optics, 42 empty bands) and 6.3 min (55 empty bands) on 16 vCPUs (AMD EPYC).", "Together these used 2.1 vCPU-hours."]}}